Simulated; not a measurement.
{"formula": "ScNi3P2", "space_group": "C2/m", "property": "electric field gradients and quadrupole couplings", "method": {"name": "r²SCAN", "program": "our DFT code", "known_error": "In our tests on 74 crystals, 83 quadrupole couplings of various elements lay typically 10% from the measured ones, and within 25% four times in five, though small ones can be far off."}, "notes": ["The gradients are for atoms at rest. Vzz is the tensor's principal value of largest size. A coupling is the size of eQVzz/h, for the isotope's tabulated quadrupole moment Q (Stone, IAEA, INDC(NDS)-0833, 2021). A site's number counts its element's sites in the structure's order."], "caution": "Some of these results are doubtful; see the notes after them.", "values": {"sites": {"Sc1": {"Vzz_1e21_V_per_m2": 2.82, "asymmetry": 0.58, "Vzz_axis": "at 55° to its shortest bond (to P)", "isotope": "45Sc", "quadrupole_coupling_size_MHz": 15.0, "highest_NQR_line_MHz": 3.09}, "Sc2": {"Vzz_1e21_V_per_m2": 1.39, "asymmetry": 0.71, "Vzz_axis": "at 79° to its shortest bond (to P)", "isotope": "45Sc", "quadrupole_coupling_size_MHz": 7.4, "highest_NQR_line_MHz": 1.5}, "Ni1": {"Vzz_1e21_V_per_m2": -5.59, "asymmetry": 0.47, "isotope": "61Ni", "quadrupole_coupling_size_MHz": 21.9, "highest_NQR_line_MHz": 11.3}, "Ni2": {"Vzz_1e21_V_per_m2": -4.39, "asymmetry": 0.33, "isotope": "61Ni", "quadrupole_coupling_size_MHz": 17.2, "highest_NQR_line_MHz": 8.75}, "Ni3": {"Vzz_1e21_V_per_m2": -0.81, "asymmetry": 0.55, "isotope": "61Ni", "quadrupole_coupling_size_MHz": 3.18, "highest_NQR_line_MHz": 1.67}, "Ni4": {"Vzz_1e21_V_per_m2": 2.01, "asymmetry": 0.43, "isotope": "61Ni", "quadrupole_coupling_size_MHz": 7.86, "highest_NQR_line_MHz": 4.05}, "Ni5": {"Vzz_1e21_V_per_m2": -2.48, "asymmetry": 0.42, "isotope": "61Ni", "quadrupole_coupling_size_MHz": 9.7, "highest_NQR_line_MHz": 4.99}, "P1": {"Vzz_1e21_V_per_m2": 0.71, "asymmetry": 0.66}, "P2": {"Vzz_1e21_V_per_m2": -1.79, "asymmetry": 0.5}, "P3": {"Vzz_1e21_V_per_m2": 2.28, "asymmetry": 0.89}}}, "structure": {"cell": {"a": 14.643, "b": 3.593, "c": 8.923, "beta": 106.83}, "sites": [["Sc", "2a", 0, 0, 0], ["Sc", "4i", 0.1531, 0, 0.699], ["Ni", "2d", 0, 0.5, 0.5], ["Ni", "4i", 0.0426, 0, 0.3339], ["Ni", "4i", 0.2192, 0, 0.3915], ["Ni", "4i", 0.3219, 0, 0.0327], ["Ni", "4i", 0.3757, 0, 0.7962], ["P", "4i", 0.2, 0, 0.1344], ["P", "4i", 0.3614, 0, 0.5437], ["P", "4i", 0.4629, 0, 0.2126]], "relaxed_in": "r²SCAN", "starting_structure": "a calculated one from the Alexandria database"}, "ground_state": {"method": "r²SCAN", "program": "our DFT code", "energy_above_hull_meV_per_atom": 0, "magnetic_order": "none"}, "notes_on_the_results": {"notes": ["The gradient at Ni1, Ni2, Ni3, Ni4 and Ni5 is less sure than the known error says. In our repeats of gradients over 0.3 × 10²¹ V/m² that passed our other checks, our DFT code's and VASP's sizes differed by over a quarter at 17 of 48 sites of Ni and 12 of 44 of Ir, against 4% of all others.", "At Ni1, Ni2, Ni3, Ni4, Ni5, P1, P2 and P3, a coarser mesh of k-points may change the gradient by up to a quarter, or by 0.04 × 10²¹ V/m² where it is small.", "Where the asymmetry is near 1, Vzz's sign and axis say little."]}, "run_times": {"this_property": ["Our DFT code, r²SCAN single point with electric field gradients, 2 runs (18 atoms): 41 s (480 k-points) and 61 s (960 k-points) on 16 vCPUs (AMD EPYC)."]}}